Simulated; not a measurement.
{"formula": "Y3Ni8Ga", "space_group": "R3m", "property": "electric field gradients and quadrupole couplings", "method": {"name": "r²SCAN", "program": "our DFT code", "known_error": "In our tests on 74 crystals, 83 quadrupole couplings of various elements lay typically 10% from the measured ones, and within 25% four times in five, though small ones can be far off."}, "notes": ["The gradients are for atoms at rest. Vzz is the tensor's principal value of largest size. A coupling is the size of eQVzz/h, for the isotope's tabulated quadrupole moment Q (Stone, IAEA, INDC(NDS)-0833, 2021). A site's number counts its element's sites in the structure's order.", "The gradient at Ni1, Ni2, Ni3 and Ni4 is less sure than the known error says. In our repeats of gradients over 0.3 × 10²¹ V/m² that passed our other checks, our DFT code's and VASP's sizes differed by over a quarter at 17 of 48 sites of Ni and 12 of 44 of Ir, against 4% of all others."], "structure": {"cell": {"a": 4.961, "c": 24.216}, "sites": [["Y", "3a", 0, 0, 0], ["Y", "3a", 0, 0, 0.1291], ["Y", "3a", 0, 0, 0.5159], ["Ni", "3a", 0, 0, 0.3172], ["Ni", "3a", 0, 0, 0.8176], ["Ni", "9b", 0.1674, 0.8326, 0.4], ["Ni", "9b", 0.1683, 0.8317, 0.9023], ["Ga", "3a", 0, 0, 0.6404]], "relaxed_in": "r²SCAN", "starting_structure": "a calculated one from the Alexandria database"}, "values": {"sites": {"Y1": {"Vzz_1e21_V_per_m2": 3.15, "asymmetry": 0.0}, "Y2": {"Vzz_1e21_V_per_m2": -0.53, "asymmetry": 0.0}, "Y3": {"Vzz_1e21_V_per_m2": 0.3, "asymmetry": 0.0}, "Ni1": {"Vzz_1e21_V_per_m2": -3.41, "asymmetry": 0.0, "isotope": "61Ni", "quadrupole_coupling_size_MHz": 13.4, "highest_NQR_line_MHz": 6.68}, "Ni2": {"Vzz_1e21_V_per_m2": -4.02, "asymmetry": 0.0, "isotope": "61Ni", "quadrupole_coupling_size_MHz": 15.8, "highest_NQR_line_MHz": 7.88}, "Ni3": {"Vzz_1e21_V_per_m2": -4.4, "asymmetry": 0.29, "isotope": "61Ni", "quadrupole_coupling_size_MHz": 17.2, "highest_NQR_line_MHz": 8.74}, "Ni4": {"Vzz_1e21_V_per_m2": -4.35, "asymmetry": 0.08, "isotope": "61Ni", "quadrupole_coupling_size_MHz": 17.1, "highest_NQR_line_MHz": 8.54}, "Ga": {"Vzz_1e21_V_per_m2": -1.9, "asymmetry": 0.0, "Vzz_axis": "along c", "isotope": "69Ga", "quadrupole_coupling_size_MHz": 7.85, "highest_NQR_line_MHz": 3.93}}}, "ground_state": {"method": "r²SCAN", "program": "our DFT code", "energy_above_hull_meV_per_atom": 56, "magnetic_order": "none"}, "notes_on_the_results": {"notes": ["By Löwdin's projections, Ga's p orbital along the axis of Vzz holds 0.85 electrons, and the two across it 0.83 each on average. These counts move charge from anions to cations, so they compare only between sites with like neighbours, and to about 0.03 electron. In our tests an imbalance of under 0.2 electron followed the gradient poorly.", "At Y1, Y2, Y3, Ni1, Ni2, Ni3 and Ni4, a coarser mesh of k-points may change the gradient by up to a quarter, or by 0.04 × 10²¹ V/m² where it is small."]}, "run_times": {"this_property": ["Our DFT code, r²SCAN single point with electric field gradients (12 atoms, 1,323 k-points): 44 s on 16 vCPUs (Intel Xeon).", "Our DFT code, r²SCAN single point with electric field gradients (12 atoms, 500 k-points): 64 s on 4 vCPUs (Intel Xeon).", "Our DFT code, r²SCAN single point (12 atoms, 500 k-points): 76 s on 4 vCPUs (Intel Xeon).", "Together these used 21 vCPU-minutes."]}}